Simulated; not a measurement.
{"formula": "In2P2O7", "space_group": "P2_1/c", "property": "Seebeck coefficient against doping and temperature", "of": {"carriers": "holes"}, "method": {"name": "Boltzmann equation at a constant relaxation time, on r²SCAN's bands with spin–orbit coupling", "program": "The DFT code and BoltzTraP2 26.3.1", "known_error": "In our only tests with gaps over 1 eV in r²SCAN, on three oxides and TiCoSb, whose gaps reach 2.2 eV, it fell short of all 14 measured coefficients, typically by a third. Our checks add no k-points between the lines that a note describes, so a value can occasionally be off by several times what they show, above all where many bands cross near an edge, as in a supercell."}, "notes": ["Each mass is that of one parabolic band with as many holes and the same conductivity or Seebeck coefficient.", "The values without an axis are for grains of all orientations side by side. In so low a symmetry the axes are the conductivity's principal ones, which are found anew at each doping and temperature.", "While one sign of carrier conducts, the coefficient depends on how the relaxation time changes with energy, and not on its length. The second set of values has scattering in proportion to the density of states, which in doped crystals missed measurements by more, nearly always falling short, and sometimes had the wrong sign.", "Doping only moves the Fermi level in the static crystal's bands, which is crude at 10²¹ per cm³. Phonon drag and polarons are left out, and whether the crystal can be so doped or so heated isn't calculated.", "The remaining notes are on the crystal's structure and ground state.", "The gap in r²SCAN is typically 20 to 30% too narrow, by our tests."], "caution": "Some of these results are doubtful; see the notes after them.", "structure": {"cell": {"a": 7.539, "b": 10.484, "c": 8.503, "beta": 106.08}, "sites": [["In", "4e", 0.1678, 0.1802, 0.0634], ["In", "4e", 0.2385, 0.5996, 0.2594], ["P", "4e", 0.1324, 0.5973, 0.8265], ["P", "4e", 0.4378, 0.6372, 0.6902], ["O", "4e", 0.0113, 0.0055, 0.221], ["O", "4e", 0.0743, 0.729, 0.7517], ["O", "4e", 0.1357, 0.5911, 0.0028], ["O", "4e", 0.3144, 0.6069, 0.5213], ["O", "4e", 0.3387, 0.5704, 0.8158], ["O", "4e", 0.3711, 0.0788, 0.77], ["O", "4e", 0.4553, 0.7211, 0.2322]], "relaxed_in": "r²SCAN", "starting_structure": "a measured one from the Crystallography Open Database"}, "values": {"net_doping_per_cm3": [1e+18, 1e+19, 1e+20, 1e+21], "seebeck_coefficient_microvolt_per_K": {"300 K": [711, 513, 316, 130], "600 K": [776, 578, 380, 183], "900 K": [807, 609, 410, 212]}, "seebeck_coefficient_with_scattering_by_density_of_states_microvolt_per_K": {"300 K": [673, 475, 278, 95], "600 K": [763, 564, 367, 182], "900 K": [835, 637, 440, 253]}, "seebeck_coefficient_by_axis_microvolt_per_K": {"best conducting": {"300 K": [694, 496, 298, 106], "600 K": [794, 596, 398, 200], "900 K": [815, 617, 418, 216]}, "second": {"300 K": [711, 513, 317, 152], "600 K": [756, 558, 360, null], "900 K": [null, null, null, null]}, "third": {"300 K": [748, 550, 350, 135], "600 K": [779, 580, 382, 183], "900 K": [811, 613, 415, 218]}}, "conductivity_over_relaxation_time_1e18_per_ohm_m_s": {"300 K": [0.0049, 0.049, 0.48, 4.3], "600 K": [0.0037, 0.037, 0.37, 3.4], "900 K": [0.003, 0.03, 0.3, 2.8]}, "conductivity_over_relaxation_time_by_axis_1e18_per_ohm_m_s": {"best conducting": {"300 K": [0.0065, 0.065, 0.64, 5.1], "600 K": [0.0043, 0.043, 0.43, 4.2], "900 K": [0.0037, 0.037, 0.37, 3.6]}, "second": {"300 K": [0.0051, 0.051, 0.51, 4.7], "600 K": [0.0042, 0.042, 0.41, null], "900 K": [null, null, null, null]}, "third": {"300 K": [0.003, 0.031, 0.31, 3.0], "600 K": [0.0026, 0.026, 0.26, 2.4], "900 K": [0.0022, 0.022, 0.22, 2.0]}}, "fermi_level_below_the_valence_band_top_eV": {"300 K": [-0.16, -0.1, -0.04, 0.04], "600 K": [-0.37, -0.25, -0.13, 0.0], "900 K": [-0.59, -0.41, -0.23, -0.04]}, "conductivity_mass_in_electron_masses": {"300 K": [5.8, 5.8, 5.8, 6.6], "600 K": [7.6, 7.6, 7.7, 8.4], "900 K": [9.3, 9.3, 9.4, 10]}, "seebeck_mass_in_electron_masses": {"300 K": [5.4, 5.4, 5.4, 5.0], "600 K": [4.5, 4.5, 4.4, 4.2], "900 K": [3.8, 3.8, 3.8, 3.5]}, "highest_power_factor_over_relaxation_time_1e10_W_per_m_K2_s": {"300 K": 7.7, "600 K": 11, "900 K": 13}, "doping_at_that_power_factor_per_cm3": {"300 K": 6e+20, "600 K": 1e+21, "900 K": 1e+21}, "seebeck_coefficient_at_that_power_factor_microvolt_per_K": {"300 K": 170, "600 K": 187, "900 K": 212}, "gap_of_these_bands_eV": 4.14}, "ground_state": {"method": "r²SCAN", "program": "dft", "energy_above_hull_meV_per_atom": 40, "magnetic_order": "none"}, "notes_on_the_results": {"notes": ["The holes are so heavy that they may hop rather than move in bands, which the calculation assumes.", "The bands have a gap of 4.14 eV, against a gap of 4.16 eV without spin–orbit coupling.", "Within 0.3 eV of their top, the valence bands have maxima at the zone-boundary point k = (0.5, 0, 0) (one valley), at the zone-boundary point k = (0.5, 0, −0.5) (one valley, 0.04 eV lower) and at the zone-boundary point k = (0.5, 0.5, −0.5) (one valley, 0.18 eV lower). Here k is in the reciprocal axes of the conventional cell. Valleys with a barrier of under 15 meV between them count as one. Where two bands cross, the interpolation can make the crossing look like a valley.", "The sums count the calculated bands' states within 1.2 eV of the band edges, with BoltzTraP2's limit on the Fermi function's argument (fd._FD_XMAX) set to 60. For the second set, our script finds the mean squared velocity at each energy in bins of 0.005 meV, on up to eight randomly shifted k-meshes.", "BoltzTraP2 interpolated the bands from 430 k-points that symmetry leaves distinct, and misses further points near the edges by about 1 meV. The crystal's lattice planes lie up to 10.5 Å apart, so each k-point near a band edge was put on a line of 12 across the zone, at right angles to those planes. As a check, the sums were repeated with lines of half as many, and with a Fourier series that is smoother from one line to the next, each time with other random shifts. That changes the given tables of Seebeck coefficients and conductivities by 5% or less, with a coefficient's size taken as at least 86 μV/K and at most 500. Any that it changes by over 5%, or doesn't give, is null, as is an axis's coefficient wherever its conductivity is. So is any mass or power factor that rests on one, or itself changes by over 10%, or whose best doping isn't settled.", "The highest power factor is sought among the dopings of 10¹⁷ to 10²¹ per cm³ that give the coefficient the carriers' own sign, and leave the Fermi level within 0.5 eV of the gap. At 900 K it is still rising at one of those limits."]}, "run_times": {"this_property": ["r²SCAN+SOC single point with band energies, 3 runs (44 atoms, 20 k-points): from 1.7 min (bands at 35 k-points) to 3.8 min (bands at 126 k-points) on 16 vCPUs (Intel Xeon), summing to 7.4 min.", "r²SCAN+SOC single point with band energies, 3 runs (44 atoms, 20 k-points, bands at 95 k-points): 3.3 to 7.1 min each on 16 vCPUs (Intel Xeon), summing to 14 min.", "BoltzTraP2, band interpolation and Boltzmann transport, 3 runs (44 atoms, 13 bands): from 12 s to 13 s (both of those: 430 irreducible k-points) on 4 vCPUs (AMD EPYC), summing to 37 s.", "BoltzTraP2, band interpolation and search for valleys (44 atoms, 13 bands, 151 irreducible k-points): 3 s on 4 vCPUs (AMD EPYC).", "Together these used 5.8 vCPU-hours."]}}